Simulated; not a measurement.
{"formula": "SnGe7", "space_group": "P-43m", "property": "pair of antisites", "of": {"defect": "Ge and Sn on each other's sites", "charge": 0}, "method": {"name": "r²SCAN supercell, relaxed in a fixed cell", "program": "dft", "known_error": "It wasn't checked against measurement; in seven tests a larger cell changed it by up to 0.34 eV, and may change it by more where the two atoms aren't neighbours or leave their sites."}, "notes": ["Two nearby atoms of unlike elements, from among Ge and Sn, were exchanged in a supercell of 48 atoms that repeats every 10.0 Å, and all atoms were relaxed in the fixed cell.", "An element's sites are numbered in the order in which the structure lists them.", "The values leave out spin–orbit coupling.", "The remaining notes are on the crystal's structure and ground state.", "r²SCAN puts grey tin, the reference for Sn, about 0.1 eV per atom too far below white tin, the metal (against the real difference in Mehl et al., arXiv:2010.07168). So a metal's formation energy can be about 0.1 eV too high for each Sn atom, as our fit to measured intermetallics also finds, with a wide scatter. That changes its energy above the hull only where elemental Sn is a competing phase."], "caution": "The crystal's structure or ground state is in some doubt; see the notes after the results.", "structure": {"cell": {"a": 5.795}, "sites": [["Sn", "1a", 0, 0, 0], ["Ge", "3c", 0, 0.5, 0.5], ["Ge", "4e", 0.2584, 0.2584, 0.2584]], "relaxed_in": "r²SCAN", "starting_structure": "an ordered model of a disordered alloy, made by putting other elements into a structure from the Materials Project or the Crystallography Open Database and relaxing it with the learned potential PET-OMat"}, "values": {"energy_to_exchange_two_nearby_atoms_eV": -0.2}, "ground_state": {"method": "r²SCAN", "program": "dft", "energy_above_hull_meV_per_atom": 35, "magnetic_order": "none"}, "notes_on_the_results": {"notes": ["The cheapest pair is Ge1–Sn (4.10 Å), whose exchange takes −0.20 eV. Since that is below zero, the crystal is lower with some atoms exchanged than in this order.", "The mean distance to the atoms that were nearest to each site goes from 2.48 to 2.62 Å with Sn on Ge1's site (4 Ge) and from 2.59 to 2.46 Å with Ge on Sn's site (4 Ge).", "A learned potential (PET-OMat) gave DFT its first guesses, and found no other low minimum by pushing the atoms around this pair, leaving aside any in which it goes back. Also relaxed: Ge2–Sn (2.59 Å), 0.02 eV higher.", "The remaining notes are on the crystal's structure and ground state.", "The ground state's bands, in r²SCAN, touch or overlap only slightly, and that functional can close a real gap."]}, "run_times": {"this_property": ["The learned potential PET-OMat, relaxations of a supercell with an antisite pair (48 atoms, 2 defect positions): 26 s on 16 vCPUs (AMD EPYC).", "r²SCAN relaxation in a fixed cell, 3 runs (48 atoms, 18 k-points, 4 steps): 52 to 58 s each on 16 vCPUs (AMD EPYC), summing to 2.7 min.", "r²SCAN single point, 2 runs (8 atoms): 9 s (108 k-points) and 88 s (864 k-points) on 4 vCPUs (AMD EPYC).", "r²SCAN single point, 2 runs (48 atoms, 144 k-points): 3.4 min each on 16 vCPUs (AMD EPYC).", "Together these used 2.7 vCPU-hours.", "Its runs, timed or not, include those on the perfect crystal."]}}